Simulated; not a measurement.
{"formula": "LaMnSb3", "space_group": "Pbcm", "property": "orbital make-up of the electronic states", "method": {"name": "r²SCAN+rVV10, with Löwdin's projections of the states", "program": "our DFT code", "known_error": "In our tests on 61 crystals, our DFT code and VASP agreed within 0.05 eV on a centre and 1 point on a share nine times in ten, but another choice of orbitals often changes a share by 10 to 60% of itself, and typically moves a centre by 0.1 eV, or by 0.3 for an early metal's d and 0.7 for a metal's p."}, "notes": ["Our DFT code projects the states on free atoms' orbitals, made orthogonal by Löwdin's method, and our own script averages over energy, so counts and shares are approximate.", "A shell's centre is the mean energy of the middle 80% of its filled states, over all its element's atoms, and its marks are the means around their 10% and 90% points. Its count includes its share of the bonds, so a formally empty shell has one too.", "Energies are from the Fermi level, and states are counted down to −12 eV, or −17 for La 5d, Sb 5s and Sb 5p. A shell may have gaps between its marks, so its centre is a mean and needn't be a level. Weight in a distant band can pull a mark far out, and the centre too.", "Densities of states are of both spins, and are converged to about 5%, except beside narrow peaks and in dips. Those at the Fermi level are averaged over about 0.1 eV, so beside a steep edge they take in its tail.", "The rest of the states lies in shells that aren't named, such as most elements' outer s, or in no orbital, as between the atoms. Most metals' empty p shells aren't projected on, so their neighbours' counts and shares take in part of that weight.", "The d shell of La is wide enough to take in part of the neighbours' states, so its weight in the filled states and at the Fermi level can be too high.", "The f shell of La is empty in the free atom, so its count is mixed in from other states, and its weight in the filled states and at the Fermi level depends much on the projection.", "These states are calculated without spin–orbit coupling, which would split Sb 5p.", "The remaining notes are on the crystal's structure and ground state.", "r²SCAN+rVV10 can give a metal moments that are too large, or that the real one lacks, and can choose the wrong order."], "caution": "The crystal's structure or ground state is in some doubt; see the notes after the results.", "values": {"filled_shells": {"La 5d": {"electrons_per_atom": 2.2, "centre_eV": -2.82, "lower_mark_eV": null, "upper_mark_eV": -0.8}, "La 4f": {"electrons_per_atom": 0.2, "centre_eV": -1.63, "lower_mark_eV": -5.0, "upper_mark_eV": -0.3}, "Mn 3d": {"electrons_per_atom": 5.6, "centre_eV": -3.21, "lower_mark_eV": -4.5, "upper_mark_eV": -1.3}, "Sb 5s": {"electrons_per_atom": 1.7, "centre_eV": -9.42, "lower_mark_eV": -11.1, "upper_mark_eV": -5.4}, "Sb 5p": {"electrons_per_atom": 3.5, "centre_eV": -2.87, "lower_mark_eV": -5.7, "upper_mark_eV": -1.0}}, "states_at_the_fermi_level_per_eV_per_atom": 0.33, "mean_states_per_eV_per_atom_in_ranges_from_the_fermi_level": {"−1.5 to 0 eV": 0.47, "−0.3 to 0 eV": 0.34, "0 to 0.3 eV": 0.39, "0 to 1.5 eV": 0.67}, "shares_at_the_fermi_level_percent": {"Sb 5p": 51, "Mn 3d": 19, "La 5d": 14, "Sb 5s": 6, "La 4f": 5, "the rest": 6}, "states_at_the_fermi_level_per_eV_per_atom_of_its_element": {"La 5d": 0.24, "La 4f": 0.08, "Mn 3d": 0.31, "Sb 5s": 0.031, "Sb 5p": 0.28}}, "structure": {"cell": {"a": 13.378, "b": 6.277, "c": 6.193}, "sites": [["La", "4d", 0.1903, 0.0047, 0.25], ["Mn", "4c", 0.5884, 0.25, 0], ["Sb", "4c", 0.9985, 0.25, 0], ["Sb", "4d", 0.2795, 0.5083, 0.25], ["Sb", "4d", 0.4352, 0.1059, 0.25]], "relaxed_in": "r²SCAN+rVV10", "starting_structure": "a calculated one from the Open Quantum Materials Database"}, "ground_state": {"method": "r²SCAN+rVV10", "program": "our DFT code", "energy_above_hull_meV_per_atom": 11, "magnetic_order": "ferromagnetic", "kind_of_order_is_decided_in_this_method": false}, "notes_on_the_results": {"notes": ["Part of La 5d lies far down, among the s bands, which pull its lower mark down to −8.5 eV, so that isn't given as a value.", "Within 1.5 eV of the Fermi level the density of states, per eV and atom and averaged over about 0.1 eV, is highest (1.09) at +1.25 eV. Within 1.5 eV of the Fermi level it is lowest (0.31) at −0.35 eV.", "The remaining notes are on the crystal's structure and ground state.", "The magnetic order is undecided, since the lowest states are too close to rank with confidence."]}, "run_times": {"this_property": ["Our DFT code, r²SCAN+rVV10 single point with density of states (20 atoms, 108 k-points, 605-point k-mesh for the density of states, spin-polarised): 5.4 min on 16 vCPUs (Intel Xeon)."]}}